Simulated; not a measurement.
{"formula": "KMnInBr4", "space_group": "P2_1/m", "property": "effective masses", "method": {"name": "r²SCAN+U+rVV10 without spin–orbit coupling or phonons, as the bare bands' conductivity masses, averaged over each edge's carriers at 300 K", "program": "The DFT code and BoltzTraP2 26.3.1", "known_error": "We have no test on magnets, whose masses depend strongly on the functional and the U."}, "notes": ["A carrier's mass is the harmonic mean over directions.", "The distance to the next band is the least at one k-point, among the states within 0.1 eV of the edge.", "Spin–orbit coupling on its heavy atoms can change the masses markedly.", "The moments are held in their order, which a real crystal may have lost at 300 K. Another order, even of nearly the same energy, can halve or double a heavy mass.", "These masses can depend strongly on the U, and with the same U two codes differed by a quarter in one of our tests. Real carriers in such a crystal may hop as small polarons, which are left out.", "The remaining notes are on the crystal's structure and ground state.", "In our tests on five chlorides and bromides, the gap in r²SCAN with a U was up to 1.5 eV too narrow.", "r²SCAN+U+rVV10 can choose the wrong magnetic order, or give one to a crystal that really has none."], "values": {"electron_mass_mₑ": 0.97, "electron_masses_by_direction_mₑ": {"at 3° from the normal to the ab plane": 0.77, "at 3° from a": 1.1, "along b": 1.2}, "electron_density_of_states_mass_mₑ": 0.89, "effective_density_of_conduction_states_at_300_K_per_cm3": 2.1e+19, "distance_to_the_next_conduction_band_of_its_spin_eV": 0.2, "hole_mass_mₑ": 2.4, "hole_masses_by_direction_mₑ": {"at 4° from the normal to the ab plane": 1.6, "along b": 2.7, "at 4° from a": 3.9}, "hole_density_of_states_mass_mₑ": 2.8, "effective_density_of_valence_states_at_300_K_per_cm3": 1.2e+20, "distance_to_the_next_valence_band_of_its_spin_eV": 0.01}, "structure": {"cell": {"a": 7.42, "b": 7.351, "c": 8.907, "beta": 108.17}, "sites": [["K", "2e", 0.2251, 0.25, 0.0557], ["Mn", "2e", 0.7751, 0.25, 0.2026], ["In", "2e", 0.2577, 0.25, 0.5623], ["Br", "2e", 0.5801, 0.25, 0.3847], ["Br", "2e", 0.5879, 0.25, 0.9157], ["Br", "4f", -0.0095, 0.0072, 0.7396]], "relaxed_in": "r²SCAN+U+rVV10 (U = 1.7 eV on Mn)", "starting_structure": "a calculated one from the Alexandria database"}, "ground_state": {"method": "r²SCAN+U+rVV10", "program": "dft", "energy_above_hull_meV_per_atom": 62, "magnetic_order": "antiferromagnetic"}, "notes_on_the_results": {"notes": ["The magnetic cell is twice as large as the crystal's primitive cell. That folds the bands, so the next band can be the same one, brought from another wavevector."]}, "run_times": {"this_property": ["r²SCAN+U+rVV10 single point with band energies, 8 runs (28 atoms, 45 k-points, spin-polarised): from 63 s (bands at 1 k-point) to 7.3 min (bands at 253 k-points) on 16 vCPUs (Intel Xeon), summing to 28 min.", "BoltzTraP2, band interpolation and Boltzmann transport (28 atoms, 20 bands, 514 irreducible k-points): 5 s on 4 vCPUs (Intel Xeon).", "Together these used 7.5 vCPU-hours."]}}